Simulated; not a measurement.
{"formula": "Sr3Zn2Sn4", "space_group": "C2/m", "property": "orbital make-up of the electronic states", "method": {"name": "r²SCAN, with Löwdin's projections of the states", "program": "our DFT code", "known_error": "In our tests on 61 crystals, our DFT code and VASP agreed within 0.05 eV on a centre and 1 point on a share nine times in ten, but another choice of orbitals often changes a share by 10 to 60% of itself, and typically moves a centre by 0.1 eV, or by 0.3 for an early metal's d and 0.7 for a metal's p."}, "notes": ["Our DFT code projects the states on free atoms' orbitals, made orthogonal by Löwdin's method, and our own script averages over energy, so counts and shares are approximate.", "A shell's centre is the mean energy of the middle 80% of its filled states, over all its element's atoms, and its marks are the means around their 10% and 90% points. Its count includes its share of the bonds, so a formally empty shell has one too.", "In our tests against measurement (in arXiv:1505.05245 and arXiv:2007.11150), r²SCAN put the d states of Zn and Cd 1.6 to 3.2 eV too high.", "Energies are from the Fermi level, and states are counted down to −17 eV. A shell may have gaps between its marks, so its centre is a mean and needn't be a level. Weight in a distant band can pull a mark far out, and the centre too.", "Densities of states are of both spins, and are converged to about 5%, except beside narrow peaks and in dips. Those at the Fermi level are averaged over about 0.1 eV, so beside a steep edge they take in its tail.", "The rest of the states lies in shells that aren't named, such as most elements' outer s, or in no orbital, as between the atoms. Most metals' empty p shells aren't projected on, so their neighbours' counts and shares take in part of that weight.", "The empty d shell of Sr is projected on for the shares, and not for the counts.", "The d shell of Sr is wide enough to take in part of the neighbours' states, so its weight at the Fermi level can be too high.", "These states are calculated without spin–orbit coupling, which would split Sn 5p."], "values": {"filled_shells": {"Zn 3d": {"electrons_per_atom": 10.0, "centre_eV": -7.96, "lower_mark_eV": -8.3, "upper_mark_eV": -7.7}, "Sn 5s": {"electrons_per_atom": 1.6, "centre_eV": -7.83, "lower_mark_eV": -9.6, "upper_mark_eV": -4.0}, "Sn 5p": {"electrons_per_atom": 3.7, "centre_eV": -2.52, "lower_mark_eV": -5.9, "upper_mark_eV": -0.9}}, "states_at_the_fermi_level_per_eV_per_atom": 0.24, "mean_states_per_eV_per_atom_in_ranges_from_the_fermi_level": {"−1.5 to 0 eV": 0.36, "−0.3 to 0 eV": 0.12, "0 to 0.3 eV": 0.33, "0 to 1.5 eV": 0.44}, "shares_at_the_fermi_level_percent": {"Sr 4d": 50, "Sn 5p": 29, "Sn 5s": 5, "the rest": 15}, "states_at_the_fermi_level_per_eV_per_atom_of_its_element": {"Sr 4d": 0.35, "Zn 3d": 0.004, "Sn 5s": 0.027, "Sn 5p": 0.15}}, "structure": {"cell": {"a": 12.561, "b": 4.633, "c": 9.287, "beta": 99.04}, "sites": [["Sr", "2a", 0, 0, 0], ["Sr", "4i", 0.341, 0, 0.3297], ["Zn", "4i", 0.3749, 0, 0.7016], ["Sn", "4i", 0.0626, 0, 0.3821], ["Sn", "4i", 0.3001, 0, 0.9491]], "relaxed_in": "r²SCAN", "starting_structure": "a calculated one from the Alexandria database"}, "ground_state": {"method": "r²SCAN", "program": "our DFT code", "energy_above_hull_meV_per_atom": 17, "magnetic_order": "none"}, "notes_on_the_results": {"notes": ["Within 1.5 eV of the Fermi level the density of states, per eV and atom and averaged over about 0.1 eV, is highest (0.61) at −0.95 eV. Within 1.5 eV of the Fermi level it is lowest (0.082) at −0.25 eV."]}, "run_times": {"this_property": ["Our DFT code, r²SCAN single point with density of states, 2 runs (9 atoms, 256 k-points, 1,575-point k-mesh for the density of states): 57 to 71 s each on 16 vCPUs (Intel Xeon).", "Of these, the runs added for the analysis of the shells (methods run: r²SCAN) used 15 vCPU-minutes.", "Of these, the runs added for the analysis of the Fermi level (methods run: r²SCAN) used 19 vCPU-minutes.", "A calculation may also rest on runs that weren't added for it."]}}